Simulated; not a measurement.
{"material": "NbPt₂ on GaN(0001)", "family": "contacts to nitride semiconductors", "design": {"semiconductor": "GaN", "face": "(0001)", "contact": "NbPt2"}, "name": "NbPt₂ on GaN(0001)", "semiconductor": "GaN", "semiconductor_face": "(0001)", "contact": "NbPt2", "contact_structure": "relaxed from COD 1523673", "contact_space_group": "Immm", "spin": "none, so any magnetic order is left out", "terminating_element": null, "segregated_element": null, "method": "Periodic cells of alternating semiconductor and contact, each with two interfaces and its own orientation of the contact, which takes the strain. The learned potential PET-MAD chose each cell's endings and arrangement. Our DFT code then relaxed all but the semiconductor's middle in r²SCAN (PAW, 480 eV). A barrier joins r²SCAN's Fermi level to the bulk's HSE06 band edges through the electrostatic potential in that middle, with spin–orbit coupling in the valence edge. It is the named face's, and the interface energy is the mean of that face's and the opposite one's. The interface energy is against the bulk semiconductor and the strained contact, whose strain energy is the learned potential's, at the chemical potentials given, and against the pure element for any added atoms. A relaxation has settled once its forces are under 0.12 eV/Å and the next step promises under 0.03 eV, or once they are under 0.35 eV/Å and two steps have gained under 0.03 eV.", "check_against_measurements": {"summary": "This method failed its comparison with measurements on such contacts. Against published electron barriers of 13 contacts on GaN and AlN, it was 1.16 eV off (root mean square), though studies of n-type and p-type layers differ by more than that among themselves. Within one study, the difference between two contacts was 1.00 eV off, which is worse than the 0.42 eV of predicting none. AlGaN₂, BN, most compounds and interface energies are unchecked. That comparison came before the search was made to favour stoichiometric faces, and a rerun of most of its cases was still worse than predicting none. The calculated gaps of GaN and AlN are 3.15 and 5.61 eV, against a measured 3.43 (Liu et al., MRS Proceedings) and 6.02 (Physical Review B 82, 075208, 2010). So these values are this method's, and aren't known to be a real contact's.", "properties": {}}, "notes": ["on this polar face the barrier is rough, as the potential's slope in the semiconductor's middle is followed in a straight line to the face", "every interface is clean and at 0 K; the search lets the outer 3 to 4 Å of each crystal mix, which for a reactive metal can take up most or all of the contact, as that may be only 11 Å thick", "the search is short and can miss the lowest arrangement, and the barriers have no image lowering or band bending", "the k-mesh is shifted to leave out the zone's centre, so states at a band's very edge aren't sampled; a negative barrier means that the Fermi level lies in the band, and its size is rough", "VASP supplied the band edges' small steps from the k-mesh to the true extrema, and the spin–orbit shift", "the search could add or remove outer atoms, so the element that meets the contact needn't be the one that usually ends this face"], "caution": "Some of these results are doubtful; see the notes after them.", "electron_barrier_eV": 0.97, "hole_barrier_eV": 2.19, "hse06_band_gap_eV": 3.15, "interface_energy_J_per_m2": 1.44, "values_are": "means over the cells", "cells_without_a_result": 0, "barrier_standard_error_eV": 0.18, "barrier_standard_error_is": "from these cells' scatter", "chemical_potentials_against_the_elements_eV": {"Ga": -0.65, "N": -0.65, "Nb": -1.16, "Pt": -0.58}, "cells": [{"contact_face": "(001)", "contact_strains_percent": [0.4, -1.7], "area_angstrom2": 44.0, "formula": "Ga45N45Nb17Pt28", "electron_barrier_eV": 0.76, "hole_barrier_eV": 2.39, "interface_energy_J_per_m2": 1.3, "rough_electron_barrier_at_the_opposite_face_eV": 0.72, "k_mesh": [6, 4, 1], "largest_force_eV_per_angstrom": 0.091, "relaxation_settled": true, "thickest_mixed_layer_angstrom": 0.0, "contact_atoms": 45, "contact_atoms_over_3.6_angstrom_from_the_semiconductors": 28, "structure_from_the_learned_potential": {"lattice_angstrom": [[0.0, 5.523, 0.0], [-7.971, -2.761, 0.0], [3.183, 2.251, 40.119]], "species": ["Pt", "Pt", "Pt", "Pt", "Nb", "Nb", "Nb", "Nb", "Pt", "Pt", "Pt", "Pt", "Ga", "Ga", "Ga", "Ga", "Ga", "N", "N", "N", "N", "N", "Ga", "Ga", "Ga", "Ga", "Ga", "N", "N", "N", "N", "N", "Ga", "Ga", "Ga", "Ga", "Ga", "N", "N", "N", "N", "N", "Ga", "Ga", "Ga", "Ga", "Ga", "N", "N", "N", "N", "N", "Ga", "Ga", "Ga", "Ga", "Ga", "N", "N", "N", "N", "N", "Ga", "Ga", "Ga", "Ga", "Ga", "N", "N", "N", "N", "N", "Ga", "Ga", "Ga", "Ga", "Ga", "N", "N", "N", "N", "N", "Ga", "Ga", "Ga", "Ga", "Ga", "Ga", "N", "N", "Ga", "N", "N", "N", "Ga", "Ga", "Ga", "N", "Nb", "N", "N", "N", "N", "Nb", "Nb", "Nb", "Nb", "Pt", "Pt", "Pt", "Pt", "Pt", "Pt", "Pt", "Pt", "Nb", "Nb", "Nb", "Nb", "Pt", "Pt", "Pt", "Pt", "Pt", "Pt", "Pt", "Pt", "Nb", "Nb", "Nb", "Nb", "Pt", "Pt", "Pt", "Pt"], "cartesian_positions_angstrom": [[-5.989, -1.389, -17.076], [-1.98, 1.372, -17.075], [-1.981, 4.14, -17.074], [-5.988, 1.379, -17.074], [-4.013, -0.008, -15.786], [-3.956, 2.754, -15.785], [0.002, 2.755, -15.732], [0.001, 5.512, -15.714], [-5.934, -1.407, -14.245], [-2.03, 1.353, -14.245], [-2.065, 4.147, -14.232], [-5.899, 1.388, -14.232], [-7.966, -2.754, -12.834], [-4.421, 2.789, -12.731], [-3.541, 0.029, -12.729], [-6.719, -0.003, -12.431], [-1.249, 2.754, -12.431], [-7.966, -2.754, -10.814], [-4.735, 2.766, -10.775], [-3.226, 0.005, -10.774], [-6.372, -0.01, -10.571], [-1.59, 2.751, -10.569], [-6.364, 1.872, -10.091], [-1.596, 4.634, -10.09], [-4.761, -0.938, -10.039], [-3.201, 1.823, -10.039], [-7.966, -0.964, -9.973], [-6.374, 1.858, -8.138], [-1.591, 4.62, -8.138], [-4.768, -0.928, -8.105], [-3.197, 1.833, -8.104], [-7.968, -0.934, -8.061], [-6.364, 0.01, -7.466], [-1.601, 2.771, -7.466], [-3.181, -0.001, -7.447], [-4.784, 2.76, -7.447], [0.003, 5.512, -7.438], [-6.372, 0.004, -5.521], [-3.185, 0.0, -5.51], [-4.784, 2.761, -5.51], [0.001, -0.006, -5.504], [-1.596, 2.765, -5.52], [0.002, 1.844, -4.87], [-4.782, -0.919, -4.864], [-6.374, 1.839, -4.859], [-1.594, 4.6, -4.859], [-3.186, 1.843, -4.864], [0.0, 1.841, -2.917], [-4.783, -0.92, -2.917], [-6.377, 1.841, -2.917], [-1.594, 4.602, -2.917], [-3.188, 1.841, -2.917], [-6.377, 0.0, -2.277], [-3.188, 0.0, -2.277], [-4.783, 2.761, -2.277], [0.0, 0.0, -2.277], [-1.594, 2.761, -2.277], [-6.377, 0.0, -0.32], [-3.188, 0.0, -0.32], [-4.783, 2.761, -0.32], [0.0, 0.0, -0.32], [-1.594, 2.761, -0.32], [0.0, 1.841, 0.32], [-4.783, -0.92, 0.32], [-6.377, 1.841, 0.32], [-1.594, 4.602, 0.32], [-3.188, 1.841, 0.32], [0.0, 1.841, 2.277], [-4.783, -0.92, 2.277], [-6.377, 1.841, 2.277], [-1.594, 4.602, 2.277], [-3.188, 1.841, 2.277], [-6.377, 0.0, 2.917], [-3.188, 0.0, 2.917], [-4.783, 2.761, 2.917], [0.0, 0.0, 2.917], [-1.594, 2.761, 2.917], [-6.374, 0.002, 4.885], [-3.196, 0.003, 4.884], [-4.784, 2.762, 4.884], [0.006, -0.002, 4.885], [-1.603, 2.759, 4.884], [-0.001, 1.844, 5.482], [-4.784, -0.926, 5.5], [-6.368, 1.84, 5.511], [-1.597, 4.606, 5.481], [-3.2, 1.84, 5.511], [-1.612, 2.773, 8.039], [-1.594, 4.611, 7.448], [-7.978, -0.911, 7.447], [-3.186, -0.022, 8.07], [-4.786, -0.929, 7.478], [-6.361, 1.835, 7.493], [-3.209, 1.835, 7.494], [0.012, 0.011, 8.038], [-6.385, -0.022, 8.07], [-4.786, 2.782, 8.167], [-0.001, 0.045, 9.994], [-1.597, 0.889, 10.842], [-6.385, -0.11, 10.081], [-4.79, 2.806, 10.14], [-3.176, -0.117, 10.08], [-1.592, 2.81, 9.995], [-4.773, 0.881, 10.78], [0.008, 3.646, 10.842], [1.532, 0.793, 11.404], [-3.127, 3.547, 11.407], [-4.788, 2.226, 13.053], [-0.804, -0.493, 12.932], [-4.786, -0.511, 12.994], [-0.794, 2.269, 12.934], [-2.762, 0.869, 14.479], [1.178, 0.869, 14.414], [1.161, 3.63, 14.48], [-2.78, 3.631, 14.413], [-0.8, -0.515, 15.87], [-4.788, -0.511, 15.866], [-0.805, 2.246, 15.871], [-4.787, 2.248, 15.886], [1.192, 3.629, 17.274], [-2.793, -1.892, 17.257], [1.191, 0.869, 17.257], [-2.794, 0.868, 17.273], [-0.801, -0.512, 18.739], [-4.787, -0.513, 18.738], [-0.802, 2.249, 18.739], [-4.787, 2.25, 18.746], [-2.795, 0.865, 20.133], [1.193, 3.626, 20.134], [-2.794, -1.895, 20.133], [1.192, 0.866, 20.132], [-0.798, -0.515, 21.551], [-4.786, -0.515, 21.55], [-0.802, 2.247, 21.551], [-4.786, 2.247, 21.563]]}, "structure_relaxed_in_r2scan": {"lattice_angstrom": [[0.0, 5.523, 0.0], [-7.971, -2.761, 0.0], [3.184, 2.266, 40.121]], "species": ["Pt", "Pt", "Pt", "Pt", "Nb", "Nb", "Nb", "Nb", "Pt", "Pt", "Pt", "Pt", "Ga", "Ga", "Ga", "Ga", "Ga", "N", "N", "N", "N", "N", "Ga", "Ga", "Ga", "Ga", "Ga", "N", "N", "N", "N", "N", "Ga", "Ga", "Ga", "Ga", "Ga", "N", "N", "N", "N", "N", "Ga", "Ga", "Ga", "Ga", "Ga", "N", "N", "N", "N", "N", "Ga", "Ga", "Ga", "Ga", "Ga", "N", "N", "N", "N", "N", "Ga", "Ga", "Ga", "Ga", "Ga", "N", "N", "N", "N", "N", "Ga", "Ga", "Ga", "Ga", "Ga", "N", "N", "N", "N", "N", "Ga", "Ga", "Ga", "Ga", "Ga", "Ga", "N", "N", "Ga", "N", "N", "N", "Ga", "Ga", "Ga", "N", "Nb", "N", "N", "N", "N", "Nb", "Nb", "Nb", "Nb", "Pt", "Pt", "Pt", "Pt", "Pt", "Pt", "Pt", "Pt", "Nb", "Nb", "Nb", "Nb", "Pt", "Pt", "Pt", "Pt", "Pt", "Pt", "Pt", "Pt", "Nb", "Nb", "Nb", "Nb", "Pt", "Pt", "Pt", "Pt"], "cartesian_positions_angstrom": [[-5.984, -1.38, -17.092], [-1.98, 1.376, -17.087], [-1.981, 4.142, -17.092], [-5.985, 1.384, -17.087], [-4.022, -0.002, -15.817], [-3.944, 2.765, -15.817], [0.002, 2.76, -15.792], [0.003, 5.521, -15.69], [-5.908, -1.389, -14.282], [-2.066, 1.375, -14.278], [-2.057, 4.151, -14.275], [-5.901, 1.386, -14.27], [-7.969, -2.741, -12.861], [-4.506, 2.775, -12.711], [-3.465, 0.011, -12.713], [-6.755, -0.009, -12.447], [-1.213, 2.751, -12.447], [-7.97, -2.753, -10.799], [-4.746, 2.766, -10.745], [-3.223, 0.005, -10.746], [-6.361, -0.01, -10.554], [-1.608, 2.754, -10.554], [-6.372, 1.866, -10.095], [-1.598, 4.628, -10.095], [-4.765, -0.936, -10.038], [-3.204, 1.825, -10.039], [-7.97, -0.949, -9.996], [-6.378, 1.857, -8.12], [-1.592, 4.618, -8.12], [-4.768, -0.931, -8.085], [-3.202, 1.83, -8.086], [-7.97, -0.933, -8.058], [-6.368, 0.007, -7.478], [-1.602, 2.768, -7.478], [-3.182, -0.004, -7.45], [-4.788, 2.757, -7.45], [0.001, 5.514, -7.447], [-6.374, 0.003, -5.515], [-3.186, -0.001, -5.499], [-4.784, 2.76, -5.499], [0.0, -0.005, -5.498], [-1.596, 2.764, -5.515], [0.0, 1.843, -4.878], [-4.784, -0.92, -4.871], [-6.376, 1.838, -4.867], [-1.594, 4.599, -4.867], [-3.186, 1.842, -4.871], [0.0, 1.841, -2.917], [-4.783, -0.92, -2.917], [-6.377, 1.841, -2.917], [-1.594, 4.602, -2.917], [-3.188, 1.841, -2.917], [-6.377, 0.0, -2.277], [-3.188, 0.0, -2.277], [-4.783, 2.761, -2.277], [0.0, 0.0, -2.277], [-1.594, 2.761, -2.277], [-6.377, 0.0, -0.32], [-3.188, 0.0, -0.32], [-4.783, 2.761, -0.32], [0.0, 0.0, -0.32], [-1.594, 2.761, -0.32], [0.0, 1.841, 0.32], [-4.783, -0.92, 0.32], [-6.377, 1.841, 0.32], [-1.594, 4.602, 0.32], [-3.188, 1.841, 0.32], [0.0, 1.841, 2.277], [-4.783, -0.92, 2.277], [-6.377, 1.841, 2.277], [-1.594, 4.602, 2.277], [-3.188, 1.841, 2.277], [-6.377, 0.0, 2.917], [-3.188, 0.0, 2.917], [-4.783, 2.761, 2.917], [0.0, 0.0, 2.917], [-1.594, 2.761, 2.917], [-6.371, 0.003, 4.868], [-3.196, 0.002, 4.868], [-4.784, 2.761, 4.869], [0.009, -0.004, 4.866], [-1.604, 2.758, 4.866], [0.001, 1.845, 5.487], [-4.784, -0.929, 5.518], [-6.366, 1.839, 5.527], [-1.597, 4.606, 5.487], [-3.201, 1.84, 5.526], [-1.602, 2.777, 8.054], [-1.596, 4.614, 7.425], [-7.973, -0.91, 7.425], [-3.183, -0.022, 8.096], [-4.785, -0.933, 7.475], [-6.361, 1.835, 7.488], [-3.208, 1.836, 7.484], [0.004, 0.016, 8.054], [-6.386, -0.024, 8.098], [-4.784, 2.778, 8.201], [-0.045, 0.056, 9.971], [-1.646, 0.85, 10.876], [-6.382, -0.144, 10.072], [-4.779, 2.814, 10.171], [-3.2, -0.131, 10.068], [-1.554, 2.807, 9.97], [-4.796, 0.823, 10.849], [0.041, 3.625, 10.874], [1.508, 0.658, 11.394], [-3.102, 3.425, 11.396], [-4.781, 2.264, 13.117], [-0.8, -0.495, 12.954], [-4.784, -0.516, 12.995], [-0.798, 2.268, 12.946], [-2.762, 0.875, 14.472], [1.17, 0.882, 14.407], [1.165, 3.628, 14.471], [-2.768, 3.642, 14.413], [-0.783, -0.502, 15.888], [-4.786, -0.491, 15.864], [-0.811, 2.258, 15.884], [-4.782, 2.268, 15.917], [1.195, 3.645, 17.285], [-2.791, -1.876, 17.265], [1.197, 0.885, 17.265], [-2.793, 0.883, 17.285], [-0.798, -0.495, 18.74], [-4.785, -0.495, 18.737], [-0.798, 2.265, 18.742], [-4.783, 2.271, 18.754], [-2.793, 0.883, 20.121], [1.198, 3.647, 20.119], [-2.792, -1.876, 20.118], [1.194, 0.888, 20.12], [-0.798, -0.494, 21.55], [-4.784, -0.496, 21.55], [-0.799, 2.266, 21.551], [-4.784, 2.267, 21.561]]}}, {"contact_face": "(110)", "contact_strains_percent": [0.2, -1.0], "area_angstrom2": 61.6, "formula": "Ga62N56Nb17Pt37", "electron_barrier_eV": 1.47, "hole_barrier_eV": 1.68, "interface_energy_J_per_m2": 1.36, "rough_electron_barrier_at_the_opposite_face_eV": 0.72, "k_mesh": [4, 4, 1], "largest_force_eV_per_angstrom": 0.062, "relaxation_settled": true, "thickest_mixed_layer_angstrom": 0.0, "contact_atoms": 54, "contact_atoms_over_3.6_angstrom_from_the_semiconductors": 37, "structure_from_the_learned_potential": {"lattice_angstrom": [[-1.594, 8.284, 0.0], [-6.377, -5.523, 0.0], [-0.239, 1.175, 36.774]], "species": ["Nb", "Nb", "Nb", "Pt", "Pt", "Pt", "Pt", "Pt", "Pt", "Nb", "Nb", "Nb", "Pt", "Pt", "Pt", "Pt", "Pt", "Pt", "Ga", "Ga", "Ga", "Ga", "Ga", "Ga", "N", "N", "N", "N", "N", "N", "N", "Ga", "Ga", "Ga", "Ga", "Ga", "Ga", "Ga", "N", "N", "N", "N", "N", "N", "N", "Ga", "Ga", "Ga", "Ga", "Ga", "Ga", "Ga", "N", "N", "N", "N", "N", "N", "N", "Ga", "Ga", "Ga", "Ga", "Ga", "Ga", "Ga", "N", "N", "N", "N", "N", "N", "N", "Ga", "Ga", "Ga", "Ga", "Ga", "Ga", "Ga", "N", "N", "N", "N", "N", "N", "N", "Ga", "Ga", "Ga", "Ga", "Ga", "Ga", "Ga", "N", "N", "N", "N", "N", "N", "N", "Ga", "Ga", "Ga", "Ga", "Ga", "Ga", "Ga", "N", "N", "N", "N", "N", "N", "N", "Ga", "Ga", "Ga", "Ga", "Ga", "Ga", "Ga", "N", "N", "N", "N", "N", "N", "Ga", "Ga", "Ga", "Ga", "Ga", "Ga", "Ga", "N", "Nb", "Pt", "Pt", "Pt", "Pt", "Pt", "Pt", "Pt", "Nb", "Nb", "Pt", "Pt", "Nb", "Nb", "Pt", "Pt", "Pt", "Pt", "Nb", "Nb", "Nb", "Pt", "Pt", "Pt", "Pt", "Pt", "Pt", "Nb", "Nb", "Nb", "Pt", "Pt", "Pt", "Pt", "Pt", "Pt"], "cartesian_positions_angstrom": [[-3.149, 1.263, -14.361], [-1.54, 5.832, -14.361], [-4.746, -3.376, -14.346], [-5.275, -0.598, -14.333], [-3.687, 4.001, -14.308], [-5.829, 2.144, -14.326], [-2.625, -1.522, -14.303], [-0.999, 3.064, -14.285], [-0.509, 0.342, -14.265], [-4.836, 0.906, -12.119], [-3.24, 5.52, -12.107], [-6.42, -3.693, -12.045], [-2.624, 2.841, -11.96], [-6.826, -0.929, -11.939], [-4.222, -1.925, -11.938], [-5.394, 3.603, -11.938], [-2.182, 0.088, -11.916], [-7.55, 1.84, -11.918], [-3.242, 1.551, -10.011], [-1.901, 4.49, -9.996], [-4.75, 4.909, -9.993], [-5.028, -0.739, -9.988], [-6.089, 1.942, -9.986], [-1.355, -1.132, -9.979], [-3.166, 1.817, -8.115], [-1.612, 4.581, -8.102], [-4.792, 4.633, -8.098], [-6.36, 1.868, -8.099], [-4.81, -0.922, -8.1], [-1.558, -0.928, -8.089], [-6.372, -3.681, -8.106], [-1.534, 2.712, -7.476], [-4.851, -2.785, -7.465], [-6.358, -5.446, -7.468], [-3.182, -0.027, -7.453], [-4.75, 2.778, -7.452], [-6.403, 0.013, -7.447], [-3.186, 5.521, -7.411], [-4.777, -2.754, -5.509], [-6.382, 0.002, -5.516], [-3.185, -0.005, -5.52], [-4.775, 2.765, -5.519], [0.005, -0.005, -5.51], [-1.6, 2.762, -5.515], [-3.187, 5.522, -5.493], [-6.376, -3.68, -4.871], [-1.593, 4.592, -4.858], [-4.781, -0.922, -4.863], [-6.377, 1.846, -4.863], [-1.583, -0.915, -4.859], [-3.181, 1.842, -4.864], [-4.789, 4.608, -4.857], [-6.377, -3.682, -2.917], [-1.594, 4.602, -2.917], [-4.783, -0.92, -2.917], [-6.377, 1.841, -2.917], [-1.594, -0.92, -2.917], [-3.188, 1.841, -2.917], [-4.783, 4.602, -2.917], [-4.783, -2.761, -2.277], [-6.377, 0.0, -2.277], [-3.188, 0.0, -2.277], [-4.783, 2.761, -2.277], [0.0, 0.0, -2.277], [-1.594, 2.761, -2.277], [-3.188, 5.522, -2.277], [-4.783, -2.761, -0.32], [-6.377, 0.0, -0.32], [-3.188, 0.0, -0.32], [-4.783, 2.761, -0.32], [0.0, 0.0, -0.32], [-1.594, 2.761, -0.32], [-3.188, 5.522, -0.32], [-6.377, -3.682, 0.32], [-1.594, 4.602, 0.32], [-4.783, -0.92, 0.32], [-6.377, 1.841, 0.32], [-1.594, -0.92, 0.32], [-3.188, 1.841, 0.32], [-4.783, 4.602, 0.32], [-6.377, -3.682, 2.277], [-1.594, 4.602, 2.277], [-4.783, -0.92, 2.277], [-6.377, 1.841, 2.277], [-1.594, -0.92, 2.277], [-3.188, 1.841, 2.277], [-4.783, 4.602, 2.277], [-4.783, -2.761, 2.917], [-6.377, 0.0, 2.917], [-3.188, 0.0, 2.917], [-4.783, 2.761, 2.917], [0.0, 0.0, 2.917], [-1.594, 2.761, 2.917], [-3.188, 5.522, 2.917], [-4.779, -2.762, 4.878], [-6.375, 0.0, 4.878], [-3.193, -0.005, 4.877], [-4.788, 2.761, 4.878], [-0.003, -0.005, 4.878], [-1.598, 2.76, 4.901], [-3.193, 5.527, 4.878], [-6.359, -3.692, 5.48], [-1.598, 4.625, 5.482], [-4.784, -0.923, 5.514], [-6.379, 1.84, 5.51], [-1.6, -0.917, 5.515], [-3.21, 1.827, 5.485], [-4.78, 4.6, 5.512], [-6.38, 1.839, 7.462], [-4.787, 4.597, 7.466], [-4.784, -0.918, 7.467], [-1.602, -0.92, 7.47], [-6.371, -3.683, 7.478], [-1.603, 4.61, 7.483], [-3.199, 1.83, 7.488], [-1.599, 2.759, 7.821], [-4.769, -2.751, 8.114], [-1.599, 8.27, 8.106], [-6.368, 0.005, 8.11], [-3.212, 5.532, 8.12], [-4.799, 2.766, 8.118], [-3.194, -0.018, 8.14], [-0.004, 0.004, 10.034], [-6.387, 0.0, 10.043], [-4.764, -2.766, 10.049], [-3.208, 5.54, 10.06], [-4.794, 2.747, 10.053], [-3.212, -0.017, 10.088], [-4.774, 4.568, 10.783], [-4.826, -0.935, 10.789], [-6.402, 1.838, 10.758], [-1.58, -0.896, 10.788], [-6.238, -3.76, 10.837], [-1.6, 4.768, 10.837], [-3.343, 1.765, 10.885], [-1.594, 2.762, 10.868], [-1.553, 2.775, 12.95], [-1.177, -0.029, 13.144], [-2.18, 5.496, 13.164], [-5.798, -0.977, 13.164], [-5.326, -3.726, 13.192], [-4.253, 3.74, 13.179], [-6.355, 1.829, 13.204], [-3.714, 0.963, 13.234], [-3.194, -1.862, 13.362], [-1.604, 7.062, 15.393], [-1.156, 4.242, 15.453], [-0.658, 1.516, 15.453], [-3.269, 2.428, 15.531], [-4.887, -2.173, 15.536], [-3.777, 5.241, 15.563], [-2.732, -0.359, 15.568], [-5.908, 3.352, 15.551], [-5.398, 0.6, 15.556], [-1.754, -1.57, 17.864], [-4.944, 2.11, 17.852], [-6.526, -2.482, 17.779], [-2.8, 3.926, 17.832], [-4.399, -0.668, 17.841], [-6.012, -5.28, 17.784], [-2.273, 1.226, 17.832], [-3.878, -3.387, 17.84], [-7.093, 0.298, 17.79], [-3.4, -1.88, 20.173], [-6.576, 1.794, 20.128], [-1.784, 2.723, 20.168], [-4.442, 3.627, 20.135], [-6.04, -0.982, 20.113], [-1.246, -0.057, 20.144], [-3.906, 0.904, 20.132], [-5.525, -3.707, 20.12], [-2.32, 5.499, 20.143]]}, "structure_relaxed_in_r2scan": {"lattice_angstrom": [[-1.594, 8.284, 0.0], [-6.377, -5.523, 0.0], [-0.056, 1.231, 36.679]], "species": ["Nb", "Nb", "Nb", "Pt", "Pt", "Pt", "Pt", "Pt", "Pt", "Nb", "Nb", "Nb", "Pt", "Pt", "Pt", "Pt", "Pt", "Pt", "Ga", "Ga", "Ga", "Ga", "Ga", "Ga", "N", "N", "N", "N", "N", "N", "N", "Ga", "Ga", "Ga", "Ga", "Ga", "Ga", "Ga", "N", "N", "N", "N", "N", "N", "N", "Ga", "Ga", "Ga", "Ga", "Ga", "Ga", "Ga", "N", "N", "N", "N", "N", "N", "N", "Ga", "Ga", "Ga", "Ga", "Ga", "Ga", "Ga", "N", "N", "N", "N", "N", "N", "N", "Ga", "Ga", "Ga", "Ga", "Ga", "Ga", "Ga", "N", "N", "N", "N", "N", "N", "N", "Ga", "Ga", "Ga", "Ga", "Ga", "Ga", "Ga", "N", "N", "N", "N", "N", "N", "N", "Ga", "Ga", "Ga", "Ga", "Ga", "Ga", "Ga", "N", "N", "N", "N", "N", "N", "N", "Ga", "Ga", "Ga", "Ga", "Ga", "Ga", "Ga", "N", "N", "N", "N", "N", "N", "Ga", "Ga", "Ga", "Ga", "Ga", "Ga", "Ga", "N", "Nb", "Pt", "Pt", "Pt", "Pt", "Pt", "Pt", "Pt", "Nb", "Nb", "Pt", "Pt", "Nb", "Nb", "Pt", "Pt", "Pt", "Pt", "Nb", "Nb", "Nb", "Pt", "Pt", "Pt", "Pt", "Pt", "Pt", "Nb", "Nb", "Nb", "Pt", "Pt", "Pt", "Pt", "Pt", "Pt"], "cartesian_positions_angstrom": [[-3.177, 1.25, -14.337], [-1.56, 5.828, -14.331], [-4.778, -3.389, -14.312], [-5.301, -0.594, -14.347], [-3.71, 3.997, -14.334], [-5.855, 2.142, -14.309], [-2.655, -1.547, -14.31], [-1.03, 3.058, -14.293], [-0.546, 0.327, -14.286], [-4.827, 0.931, -12.141], [-3.227, 5.52, -12.148], [-6.414, -3.685, -12.072], [-2.614, 2.873, -11.953], [-6.803, -0.925, -11.926], [-4.193, -1.906, -11.914], [-5.378, 3.591, -11.906], [-2.168, 0.098, -11.911], [-7.561, 1.875, -11.878], [-3.212, 1.536, -10.028], [-1.896, 4.489, -10.001], [-4.765, 4.947, -9.997], [-5.054, -0.731, -9.986], [-6.06, 1.94, -9.984], [-1.335, -1.132, -9.983], [-3.171, 1.812, -8.118], [-1.621, 4.584, -8.095], [-4.791, 4.64, -8.096], [-6.356, 1.864, -8.093], [-4.815, -0.915, -8.092], [-1.56, -0.934, -8.085], [-6.374, -3.68, -8.118], [-1.538, 2.712, -7.488], [-4.854, -2.784, -7.475], [-6.359, -5.447, -7.481], [-3.184, -0.026, -7.457], [-4.751, 2.779, -7.458], [-6.406, 0.013, -7.444], [-3.189, 5.521, -7.405], [-4.779, -2.755, -5.507], [-6.384, 0.002, -5.509], [-3.186, -0.006, -5.517], [-4.774, 2.766, -5.518], [0.005, -0.005, -5.51], [-1.601, 2.761, -5.514], [-3.189, 5.521, -5.484], [-6.378, -3.681, -4.875], [-1.595, 4.589, -4.86], [-4.783, -0.924, -4.867], [-6.378, 1.846, -4.868], [-1.584, -0.915, -4.862], [-3.182, 1.842, -4.868], [-4.792, 4.607, -4.86], [-6.377, -3.682, -2.917], [-1.594, 4.602, -2.917], [-4.783, -0.92, -2.917], [-6.377, 1.841, -2.917], [-1.594, -0.92, -2.917], [-3.188, 1.841, -2.917], [-4.783, 4.602, -2.917], [-4.783, -2.761, -2.277], [-6.377, 0.0, -2.277], [-3.188, 0.0, -2.277], [-4.783, 2.761, -2.277], [0.0, 0.0, -2.277], [-1.594, 2.761, -2.277], [-3.188, 5.522, -2.277], [-4.783, -2.761, -0.32], [-6.377, 0.0, -0.32], [-3.188, 0.0, -0.32], [-4.783, 2.761, -0.32], [0.0, 0.0, -0.32], [-1.594, 2.761, -0.32], [-3.188, 5.522, -0.32], [-6.377, -3.682, 0.32], [-1.594, 4.602, 0.32], [-4.783, -0.92, 0.32], [-6.377, 1.841, 0.32], [-1.594, -0.92, 0.32], [-3.188, 1.841, 0.32], [-4.783, 4.602, 0.32], [-6.377, -3.682, 2.277], [-1.594, 4.602, 2.277], [-4.783, -0.92, 2.277], [-6.377, 1.841, 2.277], [-1.594, -0.92, 2.277], [-3.188, 1.841, 2.277], [-4.783, 4.602, 2.277], [-4.783, -2.761, 2.917], [-6.377, 0.0, 2.917], [-3.188, 0.0, 2.917], [-4.783, 2.761, 2.917], [0.0, 0.0, 2.917], [-1.594, 2.761, 2.917], [-3.188, 5.522, 2.917], [-4.791, -2.765, 4.868], [-6.389, -0.008, 4.868], [-3.195, 0.001, 4.867], [-4.782, 2.755, 4.868], [-0.008, 0.004, 4.869], [-1.602, 2.759, 4.868], [-3.192, 5.519, 4.868], [-6.39, -3.676, 5.517], [-1.606, 4.591, 5.52], [-4.789, -0.922, 5.503], [-6.384, 1.837, 5.494], [-1.603, -0.923, 5.503], [-3.187, 1.838, 5.521], [-4.789, 4.598, 5.502], [-6.391, 1.833, 7.435], [-4.795, 4.593, 7.446], [-4.796, -0.924, 7.448], [-1.611, -0.923, 7.448], [-6.402, -3.671, 7.48], [-1.618, 4.581, 7.484], [-3.187, 1.834, 7.485], [-1.613, 2.755, 8.171], [-4.786, -2.764, 8.091], [-1.606, 8.278, 8.072], [-6.393, -0.006, 8.082], [-3.213, 5.526, 8.1], [-4.8, 2.75, 8.084], [-3.206, -0.015, 8.11], [-0.009, -0.003, 10.004], [-6.41, -0.006, 10.018], [-4.779, -2.774, 10.032], [-3.231, 5.539, 10.046], [-4.813, 2.731, 10.017], [-3.224, -0.034, 10.064], [-4.796, 4.545, 10.732], [-4.846, -0.939, 10.728], [-6.412, 1.826, 10.706], [-1.582, -0.898, 10.728], [-6.336, -3.721, 10.737], [-1.624, 4.671, 10.764], [-3.288, 1.793, 10.793], [-1.625, 2.75, 10.236], [-1.591, 2.76, 13.215], [-1.161, -0.037, 13.11], [-2.138, 5.452, 13.131], [-5.788, -0.964, 13.104], [-5.387, -3.752, 13.109], [-4.309, 3.789, 13.14], [-6.383, 1.832, 13.186], [-3.74, 0.982, 13.157], [-3.193, -1.848, 13.308], [-1.601, 7.053, 15.382], [-1.114, 4.25, 15.451], [-0.618, 1.533, 15.428], [-3.259, 2.438, 15.484], [-4.861, -2.163, 15.448], [-3.763, 5.233, 15.495], [-2.708, -0.347, 15.502], [-5.92, 3.357, 15.503], [-5.388, 0.613, 15.494], [-1.687, -1.545, 17.782], [-4.858, 2.142, 17.733], [-6.453, -2.457, 17.724], [-2.746, 3.958, 17.795], [-4.329, -0.64, 17.774], [-5.951, -5.258, 17.756], [-2.198, 1.237, 17.769], [-3.813, -3.369, 17.76], [-7.024, 0.314, 17.736], [-3.31, -1.849, 20.103], [-6.48, 1.829, 20.079], [-1.691, 2.769, 20.111], [-4.343, 3.666, 20.076], [-5.932, -0.94, 20.057], [-1.148, -0.014, 20.089], [-3.8, 0.945, 20.046], [-5.417, -3.671, 20.045], [-2.214, 5.543, 20.057]]}}, {"contact_face": "(013)", "contact_strains_percent": [0.1, -0.2], "area_angstrom2": 61.6, "formula": "Ga68N64Nb19Pt37", "electron_barrier_eV": 0.96, "hole_barrier_eV": 2.2, "interface_energy_J_per_m2": 1.55, "rough_electron_barrier_at_the_opposite_face_eV": 0.66, "k_mesh": [4, 4, 1], "largest_force_eV_per_angstrom": 0.072, "relaxation_settled": true, "thickest_mixed_layer_angstrom": 1.5, "contact_atoms": 56, "contact_atoms_over_3.6_angstrom_from_the_semiconductors": 35, "structure_from_the_learned_potential": {"lattice_angstrom": [[-1.594, 8.284, 0.0], [-6.377, -5.523, 0.0], [-1.49, -3.315, 39.627]], "species": ["Pt", "Nb", "Pt", "Pt", "Nb", "Pt", "Pt", "Nb", "Pt", "Nb", "Nb", "Pt", "Nb", "Pt", "Pt", "Pt", "Pt", "Pt", "Ga", "Pt", "Ga", "Ga", "Ga", "Ga", "Ga", "N", "N", "N", "N", "N", "N", "N", "Ga", "Ga", "Ga", "Ga", "Ga", "Ga", "Ga", "N", "N", "N", "N", "N", "N", "N", "Ga", "Ga", "Ga", "Ga", "Ga", "Ga", "Ga", "N", "N", "N", "N", "N", "N", "N", "Ga", "Ga", "Ga", "Ga", "Ga", "Ga", "Ga", "N", "N", "N", "N", "N", "N", "N", "Ga", "Ga", "Ga", "Ga", "Ga", "Ga", "Ga", "N", "N", "N", "N", "N", "N", "N", "Ga", "Ga", "Ga", "Ga", "Ga", "Ga", "Ga", "N", "N", "N", "N", "N", "N", "N", "Ga", "Ga", "Ga", "Ga", "Ga", "Ga", "Ga", "N", "N", "N", "N", "N", "N", "N", "Ga", "Ga", "Ga", "Ga", "Ga", "Ga", "Ga", "N", "N", "N", "N", "N", "N", "N", "Ga", "Ga", "Ga", "Ga", "Ga", "Ga", "Ga", "N", "N", "N", "N", "N", "N", "Ga", "Ga", "Nb", "Ga", "Ga", "Ga", "Ga", "N", "N", "Nb", "Pt", "Pt", "Pt", "Pt", "Pt", "Pt", "Nb", "Nb", "Pt", "Nb", "Pt", "Pt", "Nb", "Pt", "Pt", "Pt", "Nb", "Pt", "Pt", "Pt", "Nb", "Nb", "Nb", "Pt", "Pt", "Pt", "Pt", "Pt", "Pt", "Nb", "Nb", "Nb", "Pt", "Pt", "Pt"], "cartesian_positions_angstrom": [[-0.959, 0.602, -17.088], [-3.101, -1.182, -17.089], [-2.065, 6.115, -17.085], [-1.546, 3.358, -17.059], [-4.157, 4.286, -17.075], [-6.235, 2.471, -17.035], [-5.15, -3.04, -17.025], [-3.622, 1.54, -17.047], [-5.714, -0.304, -16.966], [-0.405, 2.136, -14.904], [-1.491, 7.582, -14.884], [-2.484, 0.365, -14.819], [-1.076, 4.846, -14.811], [-3.722, 5.861, -14.819], [-5.839, 3.993, -14.606], [-3.091, 3.084, -14.604], [-5.327, 1.227, -14.574], [-4.749, -1.43, -14.314], [-4.753, 2.764, -12.732], [-0.558, 0.395, -12.654], [-2.624, 5.862, -12.625], [-3.118, -0.376, -12.614], [-1.566, 2.856, -12.608], [-6.303, -0.04, -12.586], [-5.131, -3.115, -12.586], [-4.768, 2.767, -10.8], [-3.131, 5.552, -10.741], [-3.207, -0.049, -10.709], [-4.798, -2.8, -10.704], [-6.326, 0.01, -10.67], [-1.611, 2.792, -10.669], [-0.015, 0.014, -10.605], [-4.743, 4.612, -10.122], [-3.2, 1.822, -10.087], [-6.375, 1.873, -10.078], [-4.776, -0.959, -10.027], [-1.575, 4.625, -10.019], [-1.582, -0.917, -10.006], [-6.394, -3.685, -9.986], [-4.768, 4.602, -8.163], [-3.19, 1.835, -8.142], [-6.366, 1.847, -8.127], [-4.778, -0.932, -8.1], [-1.588, 4.612, -8.094], [-1.601, -0.922, -8.078], [-6.38, -3.672, -8.066], [-4.777, 2.767, -7.472], [-7.964, 2.758, -7.448], [-6.367, 0.009, -7.452], [-4.767, -2.77, -7.45], [-1.603, 2.766, -7.446], [-3.192, 5.52, -7.447], [-3.191, 0.004, -7.446], [-4.775, -2.764, -5.512], [-6.373, 0.002, -5.513], [-3.189, 0.004, -5.51], [-4.78, 2.764, -5.528], [0.004, -0.003, -5.508], [-1.598, 2.762, -5.509], [-3.19, 5.52, -5.511], [-6.375, -3.682, -4.865], [-1.592, 4.604, -4.862], [-4.78, -0.921, -4.862], [-6.372, 1.843, -4.863], [-1.593, -0.92, -4.863], [-3.19, 1.844, -4.861], [-4.78, 4.6, -4.859], [-6.377, -3.682, -2.917], [-1.594, 4.602, -2.917], [-4.783, -0.92, -2.917], [-6.377, 1.841, -2.917], [-1.594, -0.92, -2.917], [-3.188, 1.841, -2.917], [-4.783, 4.602, -2.917], [-4.783, -2.761, -2.277], [-6.377, 0.0, -2.277], [-3.188, 0.0, -2.277], [-4.783, 2.761, -2.277], [0.0, 0.0, -2.277], [-1.594, 2.761, -2.277], [-3.188, 5.522, -2.277], [-4.783, -2.761, -0.32], [-6.377, 0.0, -0.32], [-3.188, 0.0, -0.32], [-4.783, 2.761, -0.32], [0.0, 0.0, -0.32], [-1.594, 2.761, -0.32], [-3.188, 5.522, -0.32], [-6.377, -3.682, 0.32], [-1.594, 4.602, 0.32], [-4.783, -0.92, 0.32], [-6.377, 1.841, 0.32], [-1.594, -0.92, 0.32], [-3.188, 1.841, 0.32], [-4.783, 4.602, 0.32], [-6.377, -3.682, 2.277], [-1.594, 4.602, 2.277], [-4.783, -0.92, 2.277], [-6.377, 1.841, 2.277], [-1.594, -0.92, 2.277], [-3.188, 1.841, 2.277], [-4.783, 4.602, 2.277], [-4.783, -2.761, 2.917], [-6.377, 0.0, 2.917], [-3.188, 0.0, 2.917], [-4.783, 2.761, 2.917], [0.0, 0.0, 2.917], [-1.594, 2.761, 2.917], [-3.188, 5.522, 2.917], [-4.783, -2.759, 4.882], [-6.382, 0.002, 4.876], [-3.19, -0.001, 4.878], [-4.789, 2.759, 4.886], [0.002, -0.006, 4.875], [-1.598, 2.761, 4.876], [-3.185, 5.518, 4.882], [-6.382, -3.689, 5.489], [-1.589, 4.601, 5.51], [-4.792, -0.912, 5.498], [-6.383, 1.834, 5.515], [-1.592, -0.921, 5.498], [-3.189, 1.84, 5.497], [-4.781, 4.604, 5.503], [-6.398, -3.695, 7.442], [-1.589, -0.917, 7.458], [-1.584, 4.596, 7.482], [-4.798, -0.901, 7.462], [-4.781, 4.607, 7.478], [-3.189, 1.834, 7.471], [-6.383, 1.83, 7.492], [-6.384, -0.005, 8.157], [-4.788, 2.756, 8.053], [-3.166, 5.538, 8.084], [-4.821, -2.75, 8.033], [-3.187, -0.02, 8.056], [-1.59, 2.755, 8.077], [-0.003, 0.005, 8.117], [-3.166, 5.548, 10.04], [-4.853, -2.737, 9.948], [-6.369, -5.513, 10.055], [-1.601, 2.731, 10.071], [-3.198, -0.016, 10.042], [-4.751, 2.775, 10.075], [-4.826, 4.708, 10.498], [-1.502, -0.934, 10.867], [-3.182, 1.785, 10.81], [-4.828, -0.984, 10.823], [-1.649, 4.606, 10.868], [-6.339, -3.717, 10.835], [-6.424, 1.85, 10.831], [-6.408, -0.005, 10.163], [-5.088, 5.231, 12.341], [-6.098, -0.437, 13.263], [-1.275, 0.396, 13.163], [-1.794, 3.23, 13.199], [-5.557, -3.214, 13.174], [-3.925, 1.307, 13.234], [-6.518, 2.24, 13.253], [-2.281, 5.926, 13.288], [-3.347, -1.346, 13.36], [-4.418, 3.893, 13.561], [-5.075, -1.715, 15.52], [-0.724, 1.937, 15.562], [-5.606, 0.981, 15.614], [-3.972, 5.61, 15.596], [-1.837, 7.451, 15.614], [-2.831, 0.096, 15.637], [-6.105, 3.755, 15.645], [-3.349, 2.791, 15.724], [-1.367, 4.677, 15.715], [-6.59, -2.068, 17.901], [-7.148, 0.709, 17.926], [-6.088, -4.822, 17.912], [-5.04, 2.53, 17.966], [-3.984, -2.985, 17.951], [-4.5, -0.222, 17.907], [-1.859, -1.152, 17.96], [-2.36, 1.608, 18.024], [-2.922, 4.371, 17.991], [-3.478, -1.465, 20.221], [-4.016, 1.287, 20.223], [-4.549, 4.061, 20.223], [-1.888, 3.131, 20.289], [-2.404, 5.913, 20.262], [-1.356, 0.379, 20.28], [-6.688, 2.224, 20.28], [-5.643, -3.299, 20.289], [-6.162, -0.546, 20.271]]}, "structure_relaxed_in_r2scan": {"lattice_angstrom": [[-1.594, 8.284, 0.0], [-6.377, -5.523, 0.0], [-1.417, -3.334, 39.628]], "species": ["Pt", "Nb", "Pt", "Pt", "Nb", "Pt", "Pt", "Nb", "Pt", "Nb", "Nb", "Pt", "Nb", "Pt", "Pt", "Pt", "Pt", "Pt", "Ga", "Pt", "Ga", "Ga", "Ga", "Ga", "Ga", "N", "N", "N", "N", "N", "N", "N", "Ga", "Ga", "Ga", "Ga", "Ga", "Ga", "Ga", "N", "N", "N", "N", "N", "N", "N", "Ga", "Ga", "Ga", "Ga", "Ga", "Ga", "Ga", "N", "N", "N", "N", "N", "N", "N", "Ga", "Ga", "Ga", "Ga", "Ga", "Ga", "Ga", "N", "N", "N", "N", "N", "N", "N", "Ga", "Ga", "Ga", "Ga", "Ga", "Ga", "Ga", "N", "N", "N", "N", "N", "N", "N", "Ga", "Ga", "Ga", "Ga", "Ga", "Ga", "Ga", "N", "N", "N", "N", "N", "N", "N", "Ga", "Ga", "Ga", "Ga", "Ga", "Ga", "Ga", "N", "N", "N", "N", "N", "N", "N", "Ga", "Ga", "Ga", "Ga", "Ga", "Ga", "Ga", "N", "N", "N", "N", "N", "N", "N", "Ga", "Ga", "Ga", "Ga", "Ga", "Ga", "Ga", "N", "N", "N", "N", "N", "N", "Ga", "Ga", "Nb", "Ga", "Ga", "Ga", "Ga", "N", "N", "Nb", "Pt", "Pt", "Pt", "Pt", "Pt", "Pt", "Nb", "Nb", "Pt", "Nb", "Pt", "Pt", "Nb", "Pt", "Pt", "Pt", "Nb", "Pt", "Pt", "Pt", "Nb", "Nb", "Nb", "Pt", "Pt", "Pt", "Pt", "Pt", "Pt", "Nb", "Nb", "Nb", "Pt", "Pt", "Pt"], "cartesian_positions_angstrom": [[-0.974, 0.614, -17.08], [-3.135, -1.176, -17.099], [-2.082, 6.125, -17.076], [-1.588, 3.362, -17.036], [-4.197, 4.288, -17.071], [-6.283, 2.461, -17.042], [-5.181, -3.038, -17.024], [-3.662, 1.539, -17.044], [-5.765, -0.314, -16.979], [-0.408, 2.183, -14.891], [-1.528, 7.63, -14.93], [-2.509, 0.366, -14.848], [-1.095, 4.89, -14.81], [-3.745, 5.878, -14.834], [-5.839, 3.974, -14.616], [-3.086, 3.086, -14.621], [-5.377, 1.241, -14.573], [-4.801, -1.414, -14.256], [-4.711, 2.769, -12.738], [-0.536, 0.387, -12.654], [-2.62, 5.936, -12.627], [-3.06, -0.393, -12.631], [-1.567, 2.865, -12.6], [-6.299, -0.024, -12.59], [-5.125, -3.169, -12.589], [-4.768, 2.761, -10.78], [-3.131, 5.55, -10.729], [-3.205, -0.048, -10.697], [-4.796, -2.804, -10.693], [-6.334, 0.003, -10.663], [-1.61, 2.788, -10.653], [-0.016, 0.007, -10.562], [-4.742, 4.61, -10.131], [-3.199, 1.816, -10.093], [-6.374, 1.869, -10.081], [-4.775, -0.962, -10.046], [-1.582, 4.622, -10.024], [-1.585, -0.92, -10.008], [-6.391, -3.692, -9.993], [-4.768, 4.598, -8.149], [-3.189, 1.832, -8.127], [-6.362, 1.841, -8.11], [-4.778, -0.935, -8.095], [-1.587, 4.608, -8.082], [-1.603, -0.927, -8.06], [-6.378, -3.673, -8.052], [-4.775, 2.763, -7.479], [-7.964, 2.754, -7.462], [-6.364, 0.004, -7.46], [-4.766, -2.772, -7.461], [-1.602, 2.762, -7.455], [-3.192, 5.516, -7.454], [-3.193, -0.0, -7.455], [-4.774, -2.765, -5.507], [-6.372, -0.001, -5.507], [-3.19, 0.003, -5.503], [-4.779, 2.763, -5.52], [0.004, -0.004, -5.505], [-1.597, 2.76, -5.503], [-3.189, 5.518, -5.503], [-6.375, -3.684, -4.874], [-1.592, 4.602, -4.87], [-4.78, -0.923, -4.869], [-6.372, 1.841, -4.872], [-1.593, -0.921, -4.872], [-3.19, 1.842, -4.868], [-4.78, 4.598, -4.866], [-6.377, -3.682, -2.917], [-1.594, 4.602, -2.917], [-4.783, -0.92, -2.917], [-6.377, 1.841, -2.917], [-1.594, -0.92, -2.917], [-3.188, 1.841, -2.917], [-4.783, 4.602, -2.917], [-4.783, -2.761, -2.277], [-6.377, 0.0, -2.277], [-3.188, 0.0, -2.277], [-4.783, 2.761, -2.277], [0.0, 0.0, -2.277], [-1.594, 2.761, -2.277], [-3.188, 5.522, -2.277], [-4.783, -2.761, -0.32], [-6.377, 0.0, -0.32], [-3.188, 0.0, -0.32], [-4.783, 2.761, -0.32], [0.0, 0.0, -0.32], [-1.594, 2.761, -0.32], [-3.188, 5.522, -0.32], [-6.377, -3.682, 0.32], [-1.594, 4.602, 0.32], [-4.783, -0.92, 0.32], [-6.377, 1.841, 0.32], [-1.594, -0.92, 0.32], [-3.188, 1.841, 0.32], [-4.783, 4.602, 0.32], [-6.377, -3.682, 2.277], [-1.594, 4.602, 2.277], [-4.783, -0.92, 2.277], [-6.377, 1.841, 2.277], [-1.594, -0.92, 2.277], [-3.188, 1.841, 2.277], [-4.783, 4.602, 2.277], [-4.783, -2.761, 2.917], [-6.377, 0.0, 2.917], [-3.188, 0.0, 2.917], [-4.783, 2.761, 2.917], [0.0, 0.0, 2.917], [-1.594, 2.761, 2.917], [-3.188, 5.522, 2.917], [-4.785, -2.75, 4.87], [-6.383, 0.012, 4.864], [-3.19, 0.01, 4.865], [-4.788, 2.77, 4.871], [0.001, 0.005, 4.863], [-1.599, 2.773, 4.862], [-3.187, 5.53, 4.869], [-6.386, -3.677, 5.498], [-1.592, 4.611, 5.516], [-4.791, -0.902, 5.504], [-6.382, 1.847, 5.52], [-1.593, -0.91, 5.506], [-3.19, 1.852, 5.504], [-4.782, 4.614, 5.511], [-6.4, -3.671, 7.435], [-1.591, -0.896, 7.451], [-1.588, 4.614, 7.467], [-4.799, -0.882, 7.449], [-4.781, 4.626, 7.466], [-3.192, 1.857, 7.456], [-6.385, 1.854, 7.478], [-6.39, 0.016, 8.159], [-4.79, 2.777, 8.069], [-3.164, 5.559, 8.107], [-4.821, -2.73, 8.051], [-3.19, 0.002, 8.073], [-1.592, 2.777, 8.105], [-0.006, 0.029, 8.134], [-3.164, 5.583, 10.042], [-4.848, -2.714, 9.952], [-6.368, -5.475, 10.059], [-1.603, 2.759, 10.075], [-3.199, 0.017, 10.034], [-4.756, 2.802, 10.068], [-4.819, 4.74, 10.51], [-1.506, -0.896, 10.907], [-3.2, 1.812, 10.814], [-4.838, -0.944, 10.824], [-1.647, 4.643, 10.918], [-6.335, -3.671, 10.879], [-6.432, 1.867, 10.838], [-6.417, 0.026, 10.114], [-5.034, 5.193, 12.356], [-6.116, -0.535, 13.265], [-1.352, 0.298, 13.202], [-1.818, 3.13, 13.228], [-5.565, -3.292, 13.23], [-3.958, 1.242, 13.175], [-6.534, 2.166, 13.274], [-2.29, 5.842, 13.318], [-3.403, -1.427, 13.44], [-4.441, 3.818, 13.576], [-5.043, -1.77, 15.582], [-0.712, 1.88, 15.626], [-5.61, 0.916, 15.616], [-3.975, 5.557, 15.6], [-1.838, 7.4, 15.622], [-2.832, 0.056, 15.664], [-6.076, 3.68, 15.671], [-3.33, 2.765, 15.719], [-1.338, 4.643, 15.737], [-6.59, -2.103, 17.913], [-7.128, 0.674, 17.94], [-6.087, -4.866, 17.928], [-5.02, 2.497, 17.982], [-3.976, -3.033, 17.982], [-4.496, -0.263, 17.941], [-1.86, -1.193, 17.971], [-2.368, 1.552, 18.028], [-2.916, 4.34, 17.996], [-3.451, -1.483, 20.248], [-3.988, 1.257, 20.245], [-4.526, 4.04, 20.241], [-1.868, 3.106, 20.27], [-2.382, 5.885, 20.245], [-1.331, 0.345, 20.277], [-6.655, 2.188, 20.285], [-5.627, -3.326, 20.284], [-6.141, -0.575, 20.284]]}}, {"contact_face": "(011)", "contact_strains_percent": [2.6, -2.5], "area_angstrom2": 52.8, "formula": "Ga53N53Nb17Pt29", "electron_barrier_eV": 0.68, "hole_barrier_eV": 2.47, "interface_energy_J_per_m2": 1.56, "rough_electron_barrier_at_the_opposite_face_eV": 1.07, "k_mesh": [4, 4, 1], "largest_force_eV_per_angstrom": 0.116, "relaxation_settled": true, "thickest_mixed_layer_angstrom": 0.0, "contact_atoms": 46, "contact_atoms_over_3.6_angstrom_from_the_semiconductors": 24, "structure_from_the_learned_potential": {"lattice_angstrom": [[-6.377, 0.0, 0.0], [1.594, -8.284, 0.0], [-0.575, -0.006, 37.408]], "species": ["Nb", "Nb", "Nb", "Nb", "Pt", "Pt", "Pt", "Pt", "Pt", "Pt", "Ga", "Ga", "Ga", "Ga", "Ga", "N", "N", "N", "N", "N", "N", "Ga", "Ga", "Ga", "Ga", "Ga", "Ga", "N", "N", "N", "N", "N", "N", "Ga", "Ga", "Ga", "Ga", "Ga", "Ga", "N", "N", "N", "N", "N", "N", "Ga", "Ga", "Ga", "Ga", "Ga", "Ga", "N", "N", "N", "N", "N", "N", "Ga", "Ga", "Ga", "Ga", "Ga", "Ga", "N", "N", "N", "N", "N", "N", "Ga", "Ga", "Ga", "Ga", "Ga", "Ga", "N", "N", "N", "N", "N", "N", "Ga", "Ga", "Ga", "Ga", "Ga", "Ga", "N", "N", "N", "N", "N", "N", "Ga", "Ga", "Ga", "Ga", "Ga", "Ga", "Ga", "Ga", "N", "N", "N", "N", "N", "N", "Ga", "Ga", "Ga", "Ga", "N", "Nb", "N", "N", "N", "N", "Nb", "Nb", "Nb", "Nb", "Pt", "Pt", "Pt", "Pt", "Pt", "Pt", "Pt", "Nb", "Nb", "Nb", "Nb", "Pt", "Pt", "Pt", "Pt", "Pt", "Pt", "Pt", "Pt", "Nb", "Nb", "Nb", "Nb", "Pt", "Pt", "Pt", "Pt", "Pt", "Pt", "Pt", "Pt"], "cartesian_positions_angstrom": [[-4.109, -3.241, -15.723], [-2.051, -5.38, -15.731], [0.234, -1.08, -15.546], [-0.102, -7.419, -15.543], [-4.705, -5.659, -14.449], [-2.736, -7.67, -14.362], [-0.018, -3.493, -14.32], [-2.56, -1.525, -14.315], [-2.482, -4.164, -13.467], [1.143, -8.085, -13.012], [-4.52, -2.749, -12.836], [-0.234, -5.577, -12.742], [-1.027, -2.206, -12.489], [-1.266, -8.177, -12.478], [-3.384, -6.185, -12.447], [-4.734, -2.746, -10.847], [-0.037, -5.516, -10.745], [-1.516, -2.708, -10.682], [1.563, -8.273, -10.689], [-3.23, -5.601, -10.622], [-1.584, -8.278, -10.603], [-3.147, -3.683, -10.159], [-4.815, -0.909, -10.111], [0.06, -3.686, -10.09], [-4.857, -6.474, -10.002], [-1.594, -6.43, -9.981], [-1.569, -0.893, -9.952], [-3.174, -3.679, -8.181], [0.027, -3.686, -8.139], [-4.788, -0.924, -8.137], [-4.802, -6.443, -8.07], [-1.592, -6.435, -8.064], [-1.596, -0.92, -8.041], [-4.76, -2.759, -7.484], [-1.583, -2.778, -7.474], [-3.2, -5.505, -7.467], [-3.204, -0.004, -7.443], [-6.366, -0.005, -7.434], [-0.0, -5.51, -7.43], [-3.192, -5.516, -5.519], [-4.775, -2.763, -5.531], [-0.001, -5.517, -5.496], [-1.59, -2.77, -5.524], [-3.193, -0.0, -5.502], [0.006, -0.002, -5.496], [-4.78, -6.441, -4.863], [0.006, -3.676, -4.865], [-1.599, -6.44, -4.865], [-3.185, -3.68, -4.867], [-4.78, -0.926, -4.861], [-1.594, -0.924, -4.87], [-4.783, -6.443, -2.917], [0.0, -3.682, -2.917], [-1.594, -6.443, -2.917], [-3.188, -3.682, -2.917], [-4.783, -0.92, -2.917], [-1.594, -0.92, -2.917], [-3.188, -5.522, -2.277], [-4.783, -2.761, -2.277], [0.0, -5.522, -2.277], [-1.594, -2.761, -2.277], [-3.188, 0.0, -2.277], [0.0, 0.0, -2.277], [-3.188, -5.522, -0.32], [-4.783, -2.761, -0.32], [0.0, -5.522, -0.32], [-1.594, -2.761, -0.32], [-3.188, 0.0, -0.32], [0.0, 0.0, -0.32], [-4.783, -6.443, 0.32], [0.0, -3.682, 0.32], [-1.594, -6.443, 0.32], [-3.188, -3.682, 0.32], [-4.783, -0.92, 0.32], [-1.594, -0.92, 0.32], [-4.783, -6.443, 2.277], [0.0, -3.682, 2.277], [-1.594, -6.443, 2.277], [-3.188, -3.682, 2.277], [-4.783, -0.92, 2.277], [-1.594, -0.92, 2.277], [-3.188, -5.522, 2.917], [-4.783, -2.761, 2.917], [0.0, -5.522, 2.917], [-1.594, -2.761, 2.917], [-3.188, 0.0, 2.917], [0.0, 0.0, 2.917], [-3.19, -5.532, 4.872], [-4.781, -2.769, 4.886], [0.013, -5.516, 4.886], [-1.584, -2.767, 4.894], [-3.194, 0.011, 4.899], [-0.029, -0.001, 4.886], [-4.778, -6.445, 5.505], [0.006, -3.686, 5.528], [-1.584, -6.41, 5.489], [-3.178, -3.695, 5.488], [-4.805, -0.92, 5.451], [-1.612, -0.937, 5.512], [-1.695, -8.197, 7.935], [-1.592, -2.874, 8.224], [-4.828, -0.912, 7.403], [-3.17, -3.721, 7.432], [-1.57, -6.357, 7.465], [-4.758, -6.463, 7.484], [0.035, -3.696, 7.522], [-1.647, -0.915, 7.54], [-3.195, -5.526, 8.117], [-4.726, -2.74, 8.026], [-4.788, -8.292, 8.069], [0.071, -5.53, 8.169], [-4.3, -2.498, 9.906], [-1.989, -1.093, 10.131], [-0.177, -0.178, 10.067], [0.264, -5.769, 10.138], [-1.696, -7.987, 9.9], [-3.205, -5.596, 10.141], [-4.658, -6.78, 11.268], [-1.433, -6.271, 10.987], [-5.617, -1.723, 11.174], [-3.434, -3.818, 11.054], [-1.619, -2.322, 12.317], [0.398, -4.336, 12.112], [-2.076, -8.474, 12.26], [-0.097, -6.802, 13.331], [-6.153, -0.444, 13.425], [-2.211, -4.872, 13.3], [-4.18, -2.691, 13.418], [-2.701, -7.17, 14.627], [-2.281, -0.958, 14.627], [-4.675, -5.145, 14.562], [-0.257, -3.097, 14.607], [-0.817, -5.491, 15.793], [1.164, -7.54, 15.843], [-2.794, -3.429, 15.776], [-4.812, -1.355, 15.81], [-5.348, -3.822, 16.985], [-3.36, -5.876, 16.994], [-0.979, -1.738, 16.998], [-1.378, -7.958, 16.992], [-3.886, -8.324, 18.197], [-3.481, -2.096, 18.208], [0.497, -6.242, 18.197], [-1.492, -4.157, 18.196], [-1.996, -6.629, 19.37], [-1.621, -0.406, 19.455], [-3.982, -4.534, 19.402], [-6.004, -2.467, 19.41], [-0.19, -4.936, 20.597], [-4.564, -6.989, 20.582], [-2.149, -2.848, 20.695], [-4.207, -0.762, 20.63]]}, "structure_relaxed_in_r2scan": {"lattice_angstrom": [[-6.377, 0.0, 0.0], [1.594, -8.284, 0.0], [-0.592, -0.028, 37.401]], "species": ["Nb", "Nb", "Nb", "Nb", "Pt", "Pt", "Pt", "Pt", "Pt", "Pt", "Ga", "Ga", "Ga", "Ga", "Ga", "N", "N", "N", "N", "N", "N", "Ga", "Ga", "Ga", "Ga", "Ga", "Ga", "N", "N", "N", "N", "N", "N", "Ga", "Ga", "Ga", "Ga", "Ga", "Ga", "N", "N", "N", "N", "N", "N", "Ga", "Ga", "Ga", "Ga", "Ga", "Ga", "N", "N", "N", "N", "N", "N", "Ga", "Ga", "Ga", "Ga", "Ga", "Ga", "N", "N", "N", "N", "N", "N", "Ga", "Ga", "Ga", "Ga", "Ga", "Ga", "N", "N", "N", "N", "N", "N", "Ga", "Ga", "Ga", "Ga", "Ga", "Ga", "N", "N", "N", "N", "N", "N", "Ga", "Ga", "Ga", "Ga", "Ga", "Ga", "Ga", "Ga", "N", "N", "N", "N", "N", "N", "Ga", "Ga", "Ga", "Ga", "N", "Nb", "N", "N", "N", "N", "Nb", "Nb", "Nb", "Nb", "Pt", "Pt", "Pt", "Pt", "Pt", "Pt", "Pt", "Nb", "Nb", "Nb", "Nb", "Pt", "Pt", "Pt", "Pt", "Pt", "Pt", "Pt", "Pt", "Nb", "Nb", "Nb", "Nb", "Pt", "Pt", "Pt", "Pt", "Pt", "Pt", "Pt", "Pt"], "cartesian_positions_angstrom": [[-4.221, -3.257, -15.643], [-2.155, -5.378, -15.681], [0.134, -1.134, -15.497], [-0.194, -7.447, -15.568], [-4.74, -5.739, -14.434], [-2.781, -7.718, -14.376], [-0.15, -3.675, -14.322], [-2.601, -1.491, -14.317], [-2.682, -4.066, -13.446], [1.16, -8.171, -12.968], [-4.695, -2.632, -12.844], [-0.219, -5.647, -12.7], [-1.099, -2.283, -12.52], [-1.272, -8.126, -12.484], [-3.335, -6.191, -12.477], [-4.76, -2.737, -10.825], [-0.041, -5.511, -10.708], [-1.525, -2.713, -10.668], [1.555, -8.27, -10.647], [-3.226, -5.609, -10.632], [-1.585, -8.283, -10.596], [-3.164, -3.684, -10.196], [-4.82, -0.904, -10.104], [0.048, -3.68, -10.086], [-4.855, -6.471, -10.009], [-1.598, -6.437, -9.976], [-1.576, -0.9, -9.962], [-3.181, -3.683, -8.183], [0.02, -3.685, -8.12], [-4.789, -0.924, -8.116], [-4.804, -6.443, -8.06], [-1.596, -6.438, -8.048], [-1.601, -0.922, -8.032], [-4.763, -2.762, -7.491], [-1.593, -2.78, -7.484], [-3.204, -5.505, -7.476], [-3.206, -0.007, -7.445], [-6.371, -0.006, -7.444], [-0.002, -5.511, -7.436], [-3.194, -5.514, -5.514], [-4.777, -2.762, -5.524], [-0.003, -5.517, -5.49], [-1.594, -2.769, -5.519], [-3.195, 0.001, -5.493], [0.002, -0.0, -5.492], [-4.782, -6.44, -4.871], [0.003, -3.676, -4.874], [-1.602, -6.438, -4.873], [-3.188, -3.68, -4.873], [-4.783, -0.925, -4.869], [-1.596, -0.924, -4.878], [-4.783, -6.443, -2.917], [0.0, -3.682, -2.917], [-1.594, -6.443, -2.917], [-3.188, -3.682, -2.917], [-4.783, -0.92, -2.917], [-1.594, -0.92, -2.917], [-3.188, -5.522, -2.277], [-4.783, -2.761, -2.277], [0.0, -5.522, -2.277], [-1.594, -2.761, -2.277], [-3.188, 0.0, -2.277], [0.0, 0.0, -2.277], [-3.188, -5.522, -0.32], [-4.783, -2.761, -0.32], [0.0, -5.522, -0.32], [-1.594, -2.761, -0.32], [-3.188, 0.0, -0.32], [0.0, 0.0, -0.32], [-4.783, -6.443, 0.32], [0.0, -3.682, 0.32], [-1.594, -6.443, 0.32], [-3.188, -3.682, 0.32], [-4.783, -0.92, 0.32], [-1.594, -0.92, 0.32], [-4.783, -6.443, 2.277], [0.0, -3.682, 2.277], [-1.594, -6.443, 2.277], [-3.188, -3.682, 2.277], [-4.783, -0.92, 2.277], [-1.594, -0.92, 2.277], [-3.188, -5.522, 2.917], [-4.783, -2.761, 2.917], [0.0, -5.522, 2.917], [-1.594, -2.761, 2.917], [-3.188, 0.0, 2.917], [0.0, 0.0, 2.917], [-3.202, -5.521, 4.864], [-4.773, -2.767, 4.879], [0.022, -5.506, 4.872], [-1.576, -2.778, 4.877], [-3.196, 0.017, 4.876], [-0.013, 0.01, 4.858], [-4.784, -6.445, 5.532], [0.019, -3.683, 5.565], [-1.585, -6.392, 5.475], [-3.172, -3.69, 5.526], [-4.807, -0.921, 5.47], [-1.595, -0.934, 5.483], [-1.645, -8.195, 7.857], [-1.555, -2.796, 8.239], [-4.825, -0.909, 7.413], [-3.153, -3.717, 7.474], [-1.575, -6.33, 7.413], [-4.777, -6.473, 7.51], [0.068, -3.691, 7.558], [-1.622, -0.916, 7.416], [-3.196, -5.542, 8.143], [-4.694, -2.728, 8.099], [-4.819, -8.32, 8.116], [0.042, -5.536, 8.221], [-4.18, -2.441, 9.978], [-2.229, -1.141, 10.262], [-0.268, -0.27, 10.092], [0.171, -5.801, 10.214], [-1.591, -7.913, 9.73], [-3.29, -5.686, 10.168], [-4.758, -6.843, 11.322], [-1.547, -6.369, 11.04], [-5.693, -1.722, 11.173], [-3.554, -3.934, 11.138], [-1.726, -2.425, 12.384], [0.311, -4.4, 12.053], [-2.212, -8.563, 12.381], [-0.208, -6.866, 13.366], [-6.317, -0.522, 13.45], [-2.315, -4.967, 13.334], [-4.297, -2.788, 13.454], [-2.837, -7.228, 14.695], [-2.384, -1.035, 14.7], [-4.766, -5.231, 14.602], [-0.346, -3.199, 14.645], [-0.93, -5.564, 15.828], [1.024, -7.609, 15.872], [-2.891, -3.513, 15.81], [-4.926, -1.409, 15.815], [-5.462, -3.886, 17.018], [-3.484, -5.948, 17.042], [-1.082, -1.817, 17.032], [-1.486, -8.041, 17.049], [-4.0, -8.409, 18.217], [-3.606, -2.179, 18.238], [0.381, -6.312, 18.234], [-1.61, -4.239, 18.243], [-2.106, -6.69, 19.418], [-1.735, -0.479, 19.474], [-4.102, -4.592, 19.452], [-6.119, -2.531, 19.453], [-0.274, -5.022, 20.601], [-4.663, -7.085, 20.595], [-2.271, -2.924, 20.743], [-4.301, -0.834, 20.62]]}}], "notes_on_the_results": {"known_limit": "This design's search didn't favour stoichiometric faces.", "notes": ["the chemical potentials given are in the middle of the range that the two crystals allow; the search could add or remove atoms at those, as if from a reservoir, and the interface energy includes what that gained; had the two crystals been their only source, with pure elements left over, the same cells would give about 2.0 J/m², or less if those elements reacted in turn", "in 1 of its 4 cells the two crystals have mixed, so the interface isn't abrupt: the barrier there is that of the mixed layer found, and not of the contact's own crystal and face, and the interface energy includes the heat of that reaction, as far as this thin cell and short search let it go"]}, "run_times": ["structure search with the learned potential PET-MAD, 5 runs (135 to 188 atoms): 578 to 810 s each on 16 vCPUs (AMD EPYC).", "r²SCAN relaxation in our DFT code, 4 runs (135 to 188 atoms): 307 to 496 s each on 16 vCPUs (AMD EPYC, Intel Xeon).", "r²SCAN single point in our DFT code (135 atoms): 939 s on 16 vCPUs (AMD EPYC).", "r²SCAN single point in our DFT code, 3 runs (152 to 188 atoms): 238 to 570 s each on 16 vCPUs (AMD EPYC)."]}